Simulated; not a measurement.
{"property": "XPS core-level shifts at a defect", "host": "monoclinic ZrO₂", "formula": "ZrO2", "space_group": "P2_1/c", "defect": "Cl on a site of O next to an interstitial H", "symbol": "Cl_O–H_i(+2)", "charge": 2, "series": ["Core-level shifts of Cl in monoclinic ZrO₂", "Core-level shifts of the host's atoms around a guest on a site of O next to an interstitial H in monoclinic ZrO₂"], "method": "Every value is calculated by DFT, and not measured, in the plane-wave PAW program VASP 6.6.1. The cell has 144 sites, on a lattice from r²SCAN in our DFT code, with one mean-value k-point, a cutoff of 410 eV and the PAW files Cl_GW, H, O and Zr_sv. The start is the lowest state of this charge in an earlier search of many sites, shapes and spins, in r²SCAN and HSE06. Its relaxation is in the meta-GGA r²SCAN, as a closed shell. That state's bonds, charges and core levels are used to choose at most three atoms, within 5.5 Å of the defect. On that structure, r²SCAN, the screened hybrid HSE06 and the GGA PBEsol give each one's binding energy as the difference of two total energies (ΔSCF), without and with a whole core hole. Its electron leaves the cell, the valence electrons relax, and the atoms and the other core electrons are held. The hole has no spin, and there is no spin–orbit coupling. Such an energy holds a constant of the PAW file, so only its shift is given, from a reference in the same supercell. Our own code aligns each cell with the perfect one by its far atoms' core levels, and takes out the potential of a charged defect's images, as Kumagai and Oba's point charges (Phys. Rev. B 89, 195205) in the crystal's calculated static permittivity. Bader charges are from critic2, with the smooth valence density summed in the whole density's basins, so they can differ from all-electron ones. The warm-ups start from neutral atoms' density, which in a charged cell draws a harmless warning from VASP's mixer (BRMIX).", "definitions": "A positive shift is to a higher binding energy. It's that between two peaks of one sample, with one Fermi level, in the limit of few defects. A defect that moves the Fermi level also moves all the peaks together, which isn't counted. A charged defect's own potential is counted, with no screening by free carriers or by a nearby defect of the other sign. The initial-state part is from the Kohn–Sham core level in the ground state, and the screening part is the rest, which is negative where the electrons screen the hole better than at the reference. The final state is the one that an SCF with a closed shell reached, and there are no satellites, widths or intensities. Few atoms lie beside a dilute defect, so a shift doesn't show that its peak could be seen. A small v is a vacancy.", "lab_check": "This method missed its lab check, whose mark was a mean miss of 25%. On 36 shifts of a host's atom with one or two known bonds changed, r²SCAN's mean miss was 0.63 eV, or 56% of the measured shifts' mean size (59% in HSE06 and 52% in PBEsol). Of the 34 that were measured at 0.3 eV or more, it gave 33 the right sign and 1 almost no shift, but it gave the smaller shift of Si–H in silicon the wrong sign. All are lines of O, C, Si, Ge or As, so no metal's line was checked, and none was measured at a lone defect in a bulk crystal. They are of the same bond at a surface, at an interface or in a film, where its strain, screening and charge differ. Our shift was too large in 13 of the 14 where our defect was charged (mostly O–H), and too small in 15 of the 22 where it was neutral. On 6 shifts between two forms of a guest, mostly in heavily doped or implanted samples, r²SCAN's mean miss was 2.55 eV (89%), with every sign right. Most of that miss is from two shifts in SiO₂ between forms of opposite charge, which it made about 2.5 times too large.", "known_error": "In our tests in r²SCAN, a cell about twice as large moved 35 shifts at 16 charged defects by a mean 0.02 eV (1.5% of their mean size) and at most 0.08, and 12 shifts at 6 neutral ones by a mean 0.04 eV (6%) and at most 0.15, at a deep defect in silicon. A cutoff of 600 eV with harder PAW files for the light elements moved 20 shifts by a mean 0.01 eV (0.7%). Like atoms' core levels in the perfect cells differ by up to 0.04 eV, and mostly by under 0.01, so a shift of under 0.1 eV means little. Searching 61 defects again, with three times the random moves, found a lower state at 7 of their 183 stable charges (4%).", "notes": ["A list of an atom's neighbours stops at twelve or fourteen, and may skip mere contacts, so more atoms can lie within its range of lengths.", "H has no core level."], "lines": [{"line": "Cl 2p", "atom": "Cl2", "which": "the defect's own Cl", "neighbours_in_r²SCAN": "5 Zr at 2.44 to 3.29 Å and 9 O at 2.64 to 3.08 Å", "Bader_charge_in_r²SCAN_e": -0.68, "against": "the line of Cl_O(+1) in the same crystal", "shift_eV": {"r²SCAN": 0.26, "HSE06": 0.27, "PBEsol": 0.25}, "agreement_between_methods": "The three methods agree on the sign. They span 0.02 eV, or 8% of their mean size.", "parts_in_r²SCAN_eV": {"initial_state": 0.26, "screening": 0.0}, "alignment_and_images_included_in_r²SCAN_eV": 0.17, "reference_sites_in_r²SCAN": [{"neighbours": "5 Zr at 2.43 to 3.29 Å and 9 O at 2.64 to 3.04 Å", "Bader_charge_e": -0.68}]}, {"line": "Zr 3d", "atom": "Zr11", "which": "the Zr whose bonds the defect changes most, or one of several such, which is on or near a site of its own, 2.7 Å from the nearest part of the defect", "neighbours_in_r²SCAN": "6 O at 2.04 to 2.27 Å and 1 Cl at 2.68 Å", "Bader_charge_in_r²SCAN_e": 2.63, "against": "the line of Zr in the perfect crystal", "shift_eV": {"r²SCAN": 0.52, "HSE06": 0.55, "PBEsol": 0.49}, "agreement_between_methods": "The three methods agree on the sign. They span 0.06 eV, or 12% of their mean size.", "parts_in_r²SCAN_eV": {"initial_state": 0.58, "screening": -0.06}, "alignment_and_images_included_in_r²SCAN_eV": 0.38, "reference_sites_in_r²SCAN": [{"neighbours": "7 O at 2.05 to 2.27 Å", "Bader_charge_e": 2.66}]}, {"line": "O 1s", "atom": "O3", "which": "an O that is bonded to H, and is on or near a site of its own, 1.0 Å from the nearest part of the defect", "neighbours_in_r²SCAN": "1 H at 0.98 Å, 3 Zr at 2.25 to 2.28 Å, 2 O at 2.57 to 2.72 Å and 1 Cl at 2.64 Å", "Bader_charge_in_r²SCAN_e": -1.35, "against": "the line of O on the same kind of site in the perfect crystal", "shift_eV": {"r²SCAN": 2.34, "HSE06": 2.41, "PBEsol": 2.17}, "shift_from_the_mean_line_of_all_its_sites_eV": {"r²SCAN": 2.12, "HSE06": 2.16, "PBEsol": 1.95}, "agreement_between_methods": "The three methods agree on the sign. They span 0.24 eV, or 10% of their mean size.", "parts_in_r²SCAN_eV": {"initial_state": 1.65, "screening": 0.69}, "alignment_and_images_included_in_r²SCAN_eV": 0.4, "reference_sites_in_r²SCAN": [{"share": 0.5, "neighbours": "4 Zr at 2.15 to 2.27 Å", "Bader_charge_e": -1.36, "shift_from_the_mean_eV": 0.22}, {"is_this_atom's": true, "share": 0.5, "neighbours": "3 Zr at 2.05 to 2.16 Å", "Bader_charge_e": -1.3, "shift_from_the_mean_eV": -0.22}]}], "structure_in_r²SCAN": {"shape": "One H lies between the sites, with 1 O at 0.98 Å. One Cl lies 0.79 Å from a 3-fold site of O, with 4 Zr at 2.44 to 3.07 Å and 8 O at 2.64 to 2.98 Å. Those two atoms are 3.52 Å apart. The site of O that holds Cl is of kind 2 of 2, which has 3 Zr at 2.05 to 2.16 Å in the perfect crystal.", "largest_force_eV_per_Å": 0.03, "triplet_above_the_closed_shell_at_this_structure_and_k_point_eV": 4.2, "nearest_and_most_shifted_atoms": {"columns": "atom, x, y and z (Å from the defect's middle), Bader charge (e), and initial-state shift (eV; Cl 2p, O 1s and Zr 3d) from its own site in the perfect crystal, or for one of the defect's own atoms from its reference", "rows": ["H1 0.645 -1.631 -0.124 +0.64 –", "Cl2 -0.644 1.631 0.124 -0.68 +0.26", "O3 0.333 -0.810 0.309 -1.35 +1.65", "O4 -0.432 -3.132 -0.475 -1.31 +0.39", "O5 1.970 -2.772 1.230 -1.36 +0.33", "O6 2.369 -2.671 -1.403 -1.36 +0.26", "Zr7 -1.745 -1.663 0.215 +2.65 +0.56", "Zr8 1.668 0.955 -0.244 +2.60 +0.58", "Zr9 -1.766 3.836 0.333 +2.61 +0.43", "Zr10 0.884 -1.217 2.473 +2.66 +0.48", "Zr11 -1.203 1.360 -2.480 +2.63 +0.58", "O12 -2.654 2.593 -1.394 -1.36 +0.39", "O13 -1.006 3.169 2.336 -1.29 +0.13", "Zr14 1.304 -4.272 -0.194 +2.66 +0.27", "O15 -0.885 -2.230 2.130 -1.30 +0.34", "O16 -2.294 -0.180 -1.226 -1.35 +0.39", "O17 2.487 -0.081 1.425 -1.35 +0.55", "O18 3.010 -0.199 -1.237 -1.33 +0.60", "O19 2.412 2.527 -1.423 -1.34 +0.57", "O20 -2.761 5.228 1.470 -1.33 +0.59"]}, "references": {"Cl_O(+1)": "One Cl lies 0.68 Å from a 3-fold site of O, with 3 Zr at 2.43 to 2.63 Å and 9 O at 2.64 to 3.04 Å. The site of O that holds Cl is of kind 2 of 2, which has 3 Zr at 2.05 to 2.16 Å in the perfect crystal."}, "primitive_cell_Å": ["5.1534 0.0000 -0.0098", "0.0000 5.2249 0.0000", "-0.8617 0.0000 5.2606"], "supercell_matrix": [[-1, -2, -1], [1, -2, 1], [-2, 1, 1]], "nearest_image_Å": 12.5}, "run_times": ["r²SCAN relaxation in VASP, with core levels and a triplet's single point, 2 runs (144 to 145 atoms): 1,304 to 2,804 s each on 16 vCPUs (AMD EPYC).", "r²SCAN relaxation of the perfect cell in VASP, with core levels and Bader charges (144 atoms): 405 s on 16 vCPUs (AMD EPYC).", "r²SCAN single point in VASP, and its Bader charges in critic2, 3 runs (144 to 145 atoms): 237 to 341 s each on 16 vCPUs (AMD EPYC).", "r²SCAN single points without a core hole and with each, in VASP, from a semilocal warm-up, 4 runs (144 to 145 atoms): 319 to 770 s each on 16 vCPUs (AMD EPYC, Intel Xeon).", "HSE06 single point without a core hole, in VASP, from a semilocal warm-up, 3 runs (144 to 145 atoms): 642 to 1,351 s each on 16 vCPUs (AMD EPYC, Intel Xeon).", "HSE06 single point with a core hole, in VASP, from a semilocal warm-up, 7 runs (144 to 145 atoms): 965 to 1,816 s each on 16 vCPUs (AMD EPYC).", "PBEsol single points without a core hole and with each, in VASP, from a semilocal warm-up, 4 runs (144 to 145 atoms): 167 to 523 s each on 16 vCPUs (AMD EPYC).", "PBEsol single point without a core hole, in VASP, from a semilocal warm-up (144 atoms): 140 s on 16 vCPUs (AMD EPYC)."]}